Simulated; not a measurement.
{"reaction": "[Sb(OH)₆]⁻ + C₂H₂O₄ ⇌ [Sb(C₂O₄)(OH)₄]⁻ + 2 H₂O", "what": "Exchange of hydroxide, oxide or water for C₂H₂O₄, to give Sb(V) with 1 × oxalate, at a net charge of −1", "ligand": {"name": "oxalate", "as_a_neutral_molecule": "C₂H₂O₄", "SMILES_without_its_movable_protons,_and_with_its_donors_numbered": "[O-:1]C(=[O:2])C([O-:3])=[O:4]"}, "about": "An equilibrium in water at 25 °C and infinite dilution, of the sort that decides what wet etches, cleans and polishes dissolve and keep in solution. A complex here has one central atom, and is given in its lowest form found, with whatever number of bound waters that has. Ions and ligands are crossed to fill series, so many of these species would really precipitate, polymerise or react further, or form too slowly to be seen, and none of that is considered.", "series": ["Exchange of hydroxide, oxide or water for C₂H₂O₄, to give M(V) with 1 × oxalate, at a net charge of −1", "Exchange of hydroxide, oxide or water for L, with a charge of 0, to give Sb(V) with 1 × L, at a net charge of −1", "Exchange of hydroxide, oxide or water for C₂H₂O₄, to give Sb(V) with n × oxalate, at a net charge of −1", "Exchange of hydroxide, oxide or water for C₂H₂O₄, to give Sb(V) with 1 × oxalate, at a net charge of q"], "method": {"solvent": "There are two models of the water, both inside a continuum. The fuller one gives each solute 12 explicit outer waters, beyond any that are bound to its centre. The other has no outer waters. The continuum has no hydrogen bonds, and hydrates small or highly charged ions too weakly, so without outer waters a reaction that neutralises charge is often too favourable by many powers of ten.", "structures": "The learned potential OrbMol-v2, with a cheap continuum and corrections from DFT, searched the number of bound waters, the donors, the protons' places, the shape and the conformation. The lowest forms were then relaxed in B3LYP-D4 by PySCF, in C-PCM water with SMD's radii, with def2-SVP on H to F, def2-TZVP on heavier atoms (less the main groups' f functions), and diffuse functions on N, chalcogens and halogens. They were ranked by their free energy in ωB97M-V, the main method, less 8 kJ/mol for each bound water, which is our estimate of its gain from outer waters. The lowest was given outer waters, as were any close second and any likely form with one or two more bound waters, which may last only among outer ones. The lowest of those was then taken, by that method and the potential's vibrations, or by DFT's own where those were in doubt. It's used in every method. The model with no outer waters uses the form from which that cluster was begun, which needn't be its own lowest. Except under its clusters, a species is described below as it is with no outer waters.", "outer_waters": "The learned potential searched about 250 arrangements of the outer waters on that form, and B3LYP-D4 relaxed the whole of the likeliest cluster in which the solute keeps its protons and ligands. Its vibrations are from one-sided differences of DFT's forces, less the potential's estimate of their anharmonic error. A solute X has the chemical potential of X(H₂O)₁₂, less that of (H₂O)₁₂ at a twelfth of the liquid's concentration. One minimum so stands for the liquid's many arrangements. Bound waters may come off as it relaxes, which leaves more than 12 outer ones, and those further ones are subtracted at water's own chemical potential. The solute's conformation isn't searched again among the waters, so it may keep an inner hydrogen bond that they would really open. A free ligand, or an ion with only water's ligands, usually has the mean of two or three independent searches. Any CCSD(T) value with outer waters is ωB97M-V's, plus what CCSD(T) changes in the reaction without them, in which each proton is for this counted as H₃O⁺ less H₂O. There is none if a species has another form among the waters.", "free_energies": "All methods share the terms for nuclear motion: a rigid rotor with B3LYP-D4's unscaled harmonic vibrations, from differences of its forces, with Grimme's free-rotor entropy for modes under about 100 cm⁻¹. Small imaginary wavenumbers, which waters' nearly free turns often give, count as real. The terms include the spin's multiplicity and the symmetry number, which for a complex and its clusters is that of its donors on the nearest ideal polyhedron, halved if it's chiral and its ligand isn't. A linear complex has the whole molecule's, if that is larger. Other forms, conformers and orbital degeneracy aren't counted. Solutes are at 1 mol/L, and water is the pure liquid.", "energies": "Final energies are single points by PySCF, in the def2-TZVPD basis with density fitting, in SMD's continuum of water at 25 °C, with SMD18's radii for Br and I and at least 2 Å for each metal. Elements past Kr have def2's scalar-relativistic core potentials, and there is no other relativity, no spin–orbit coupling and no counterpoise correction. The second continuum is C-PCM, with 1.2 times the van der Waals radii (1.32 Å for H, and at least 2.4 Å for metals) and no surface tensions. The values in a vacuum are on the same structures. There most ions with two or more negative charges don't bind their last electrons, which only the basis holds in. CCSD(T) is a composite estimate of its basis limit in a vacuum, with ωB97M-V's solvation energy added: Hartree–Fock in quadruple zeta, MP2's correlation extrapolated from triple and quadruple zeta (both by PySCF), and Psi4's DLPNO-CCSD(T) less its local MP2 in triple zeta, with its normal cut-offs, but for a tight one on pairs and looser ones on triples. The bases are jun-cc-pV(n+d)Z for H, B to F and Al to Cl, cc-pwCVnZ for the d block, and aug-cc-pwCVnZ less its highest diffuse shell for the heavier p block, with core potentials from Cu on. The d block's outer cores and the heavier p block's d shells are correlated, and other cores are frozen. On 14 small reactions of ours, the local approximation was 0.014 eV (0.6% of their mean size) from canonical CCSD(T) on average, and at most 0.04 eV (3%), and bound every complex a little too weakly.", "water": "With outer waters, a water molecule's chemical potential is the step from (H₂O)₁₂ to (H₂O)₁₃, by the means of about 16 searches of each. Without them, it's that of one molecule in the continuum, at 55.34 mol/L.", "properties": "Charges, spins and Wiberg's bond orders are of ωB97M-V's orbitals in SMD, in intrinsic atomic orbitals that are built on the free atoms' Hartree–Fock orbitals. The frontier levels are that calculation's too, where the lowest empty one is often a diffuse state, and the dipole is about the centre of mass.", "tests": "Of 464 species that were searched again with twice the starts, 13 came out over 14 kJ/mol lower with outer waters, which is 2.5 powers of ten in a constant, and 13 as much higher. The largest fall was 25 kJ/mol. Of 925 searches of outer waters on ions that had several, 1 ended over 25 kJ/mol above their middle one, or the lower of two. Such a stray is left out, but wouldn't be noticed in a complex with a ligand, which nearly always has only one. In 189 reactions with no outer waters, ωB97M-V/def2-QZVPPD was 2.9 kJ/mol from the main method on average (4.2% of their free energies' mean size). In 189 reactions with no outer waters, ωB97M-V by Psi4 was 0.9 kJ/mol from the main method on average (1.3% of their free energies' mean size).", "runs": "The runs below include those on rival forms, whose warnings needn't apply to the forms that are used."}, "results": [{"model": "with 12 outer waters", "equation": "[Sb(OH)₆]⁻ + C₂H₂O₄ ⇌ [Sb(C₂O₄)(OH)₄]⁻ + 2 H₂O", "known_error": "We found too few measured constants of this sort to check it. As a rough guide, this is the check of our binding constants. Against 553 binding constants that were measured, or follow from measured constants, ωB97M-V's values with 12 outer waters were 2.5 powers of ten off on average (50% of their mean size), with a mean error of +1.8.", "scatter": "Independent searches of one solute's outer waters scatter by about 6 kJ/mol, which here is a standard deviation of about 1.3 in the value.", "log₁₀ K of exchange": {"ωB97M-V": 7.5, "PBE0-D3(BJ)": 8.0, "r²SCAN-D4": 6.0, "CCSD(T)": 8.1}, "agreement": "The 4 methods agree in sign, and span 2.1, or 28% of ωB97M-V's value. They share the structures and the model of the water, whose errors aren't in that spread."}, {"model": "with no outer waters", "equation": "[Sb(OH)₆]⁻ + C₂H₂O₄ ⇌ [Sb(C₂O₄)(OH)₄]⁻ + 2 H₂O", "known_error": "We found too few measured constants of this sort to check it. As a rough guide, this is the check of our binding constants. Against 553 binding constants that were measured, or follow from measured constants, ωB97M-V's values with no outer waters were 9.3 powers of ten off on average (185% of their mean size), with a mean error of +9.3.", "log₁₀ K of exchange": {"ωB97M-V": 11.6, "PBE0-D3(BJ)": 11.9, "r²SCAN-D4": 11.3, "LC-ωPBE-D3(BJ)": 12.3, "CCSD(T)": 12.1}, "agreement": "The 5 methods agree in sign, and span 1.0, or 9% of ωB97M-V's value. They share the structures and the model of the water, whose errors aren't in that spread.", "in_another_continuum": {"ωB97M-V in C-PCM": 12.3}}], "free_energy's_parts_kJ_per_mol": {"ωB97M-V energy in a vacuum": -69.7, "ωB97M-V SMD solvation": 20.3, "B3LYP-D4 nuclear motion, with spin and symmetry": -16.6, "total with no outer waters": -65.9, "ωB97M-V change to the model with outer waters": 23.1, "total with 12 outer waters": -42.9}, "species": [{"species": "[Sb(OH)₆]⁻", "spin": "singlet", "coordination_number": 6, "shape": "octahedral", "bonds_to_the_centre": [{"donor": "OH", "B3LYP-D4_lengths_Å": [2.013, 2.02, 2.02, 2.02, 2.021, 2.027], "ωB97M-V_bond_orders": [0.57, 0.56, 0.56, 0.56, 0.56, 0.56]}], "ωB97M-V_charges_e": {"Sb": 2.39, "OH, on average": -0.56}, "most_positive_proton": {"on": "O", "ωB97M-V_charge_e": 0.393, "B3LYP-D4_bond_length_Å": 0.97}, "ωB97M-V_levels_eV": {"highest filled": -10.612, "lowest empty": 0.404}, "ωB97M-V_dipole_D": 3.66, "ωB97M-V_SMD_solvation_energy_kJ_per_mol": -309.4, "CCSD_T1_diagnostic": 0.0146, "B3LYP-D4_zero_point_energy_kJ_per_mol": 206.2, "B3LYP-D4_symmetric_stretch_of_the_bonds_to_the_centre_cm⁻¹": 555, "symmetry_number": 24, "searched": {"relaxations by the learned potential": 264, "constitutions ranked by DFT": 6, "forms that DFT began to relax": 5}, "its_clusters_with_outer_waters": [{"hydrogen_bonds_given_to_the_outer_waters": 6, "hydrogen_bonds_taken_from_them": 9, "ωB97M-V_charge_on_them_e": -0.35, "B3LYP-D4_bonds_to_the_centre_Å": {"OH": [2.006, 2.013, 2.022, 2.024, 2.035, 2.04]}, "ωB97M-V_chemical_potential_less_that_with_no_outer_waters_kJ_per_mol": 4.0}, {"hydrogen_bonds_given_to_the_outer_waters": 6, "hydrogen_bonds_taken_from_them": 9, "ωB97M-V_charge_on_them_e": -0.33, "B3LYP-D4_bonds_to_the_centre_Å": {"OH": [2.011, 2.015, 2.018, 2.019, 2.023, 2.037]}, "ωB97M-V_chemical_potential_less_that_with_no_outer_waters_kJ_per_mol": 5.3}, {"hydrogen_bonds_given_to_the_outer_waters": 6, "hydrogen_bonds_taken_from_them": 8, "ωB97M-V_charge_on_them_e": -0.3, "B3LYP-D4_bonds_to_the_centre_Å": {"OH": [2.009, 2.017, 2.018, 2.019, 2.029, 2.043]}, "ωB97M-V_chemical_potential_less_that_with_no_outer_waters_kJ_per_mol": 5.3}]}, {"species": "C₂H₂O₄", "spin": "singlet", "the_ligands'_movable_protons_are_on": {"carboxyl O": 2}, "most_positive_proton": {"on": "O", "ωB97M-V_charge_e": 0.444, "B3LYP-D4_bond_length_Å": 0.978}, "ωB97M-V_most_negative_donor's_charge_e": -0.55, "ωB97M-V_levels_eV": {"highest filled": -10.83, "lowest empty": 0.26}, "ωB97M-V_dipole_D": 4.28, "ωB97M-V_SMD_solvation_energy_kJ_per_mol": -45.9, "CCSD_T1_diagnostic": 0.0162, "B3LYP-D4_zero_point_energy_kJ_per_mol": 126.8, "symmetry_number": 1, "searched": {"relaxations by the learned potential": 176, "constitutions ranked by DFT": 1, "forms that DFT began to relax": 4}, "its_clusters_with_outer_waters": [{"hydrogen_bonds_given_to_the_outer_waters": 2, "hydrogen_bonds_taken_from_them": 3, "ωB97M-V_charge_on_them_e": 0.19, "ωB97M-V_chemical_potential_less_that_with_no_outer_waters_kJ_per_mol": -1.9}, {"hydrogen_bonds_given_to_the_outer_waters": 2, "hydrogen_bonds_taken_from_them": 2, "ωB97M-V_charge_on_them_e": 0.16, "ωB97M-V_chemical_potential_less_that_with_no_outer_waters_kJ_per_mol": -6.9}, {"hydrogen_bonds_given_to_the_outer_waters": 2, "hydrogen_bonds_taken_from_them": 4, "ωB97M-V_charge_on_them_e": 0.23, "ωB97M-V_chemical_potential_less_that_with_no_outer_waters_kJ_per_mol": -8.8}]}, {"species": "[Sb(C₂O₄)(OH)₄]⁻", "spin": "singlet", "coordination_number": 6, "shape": "octahedral", "opposite_each_other": ["OH and OH", "OH and carboxyl O of C₂O₄", "OH and carboxyl O of C₂O₄"], "bonds_to_the_centre": [{"donor": "carboxyl O of C₂O₄", "B3LYP-D4_lengths_Å": [2.109, 2.11], "ωB97M-V_bond_orders": [0.4, 0.4]}, {"donor": "OH", "B3LYP-D4_lengths_Å": [1.981, 1.981, 1.988, 1.988], "ωB97M-V_bond_orders": [0.63, 0.63, 0.62, 0.62]}], "ωB97M-V_charges_e": {"Sb": 2.42, "C₂O₄": -1.36, "OH, on average": -0.51}, "most_positive_proton": {"on": "O", "ωB97M-V_charge_e": 0.408, "B3LYP-D4_bond_length_Å": 0.972}, "ωB97M-V_levels_eV": {"highest filled": -10.378, "lowest empty": 0.201}, "ωB97M-V_dipole_D": 12.22, "ωB97M-V_SMD_solvation_energy_kJ_per_mol": -273.4, "CCSD_T1_diagnostic": 0.0164, "B3LYP-D4_zero_point_energy_kJ_per_mol": 208.7, "symmetry_number": 2, "searched": {"relaxations by the learned potential": 220, "constitutions ranked by DFT": 12, "forms that DFT began to relax": 7}, "B3LYP-D4_harmonic_wavenumbers_cm⁻¹": "73 74 113 140 161 179 195 205 212 219 228 248 259 269 273 285 354 486 539 557 577 582 593 595 790 847 901 925 936 950 985 1268 1364 1730 1745 3755 3757 3763 3764", "B3LYP-D4_atoms_Å": "Sb 0.000 0.000 0.000; O -1.673 -0.986 -0.824; C -2.308 -0.365 -1.773; O -3.288 -0.799 -2.355; C -1.715 1.033 -2.144; O -0.669 1.376 -1.454; O -2.227 1.713 -3.017; O 1.122 -0.703 -1.483; O 0.425 -1.597 1.092; O 1.358 1.295 0.634; O -1.324 0.740 1.285; H -0.006 -1.538 1.961; H 1.648 -1.460 -1.176; H -0.888 1.355 1.899; H 2.186 1.180 0.138", "its_clusters_with_outer_waters": [{"hydrogen_bonds_given_to_the_outer_waters": 4, "hydrogen_bonds_taken_from_them": 9, "ωB97M-V_charge_on_them_e": -0.24, "B3LYP-D4_bonds_to_the_centre_Å": {"carboxyl O of C₂O₄": [2.109, 2.133], "OH": [1.973, 1.974, 1.982, 2.005]}, "ωB97M-V_chemical_potential_less_that_with_no_outer_waters_kJ_per_mol": 4.0}], "the_first_cluster's_B3LYP-D4_atoms_Å": "Sb 0.000 0.000 0.000; O -1.531 -1.080 -1.019; C -2.007 -0.540 -2.096; O -2.877 -1.038 -2.794; C -1.372 0.835 -2.460; O -0.432 1.226 -1.661; O -1.766 1.460 -3.433; O 1.298 -0.978 -1.175; O 0.229 -1.417 1.367; O 1.349 1.326 0.564; O -1.462 0.959 0.914; H -0.476 -1.470 2.070; H 1.250 -1.940 -0.980; H -1.312 1.000 1.903; H 2.256 0.961 0.416; O -1.576 -1.770 3.335; H -1.286 -2.465 3.944; H -2.333 -2.155 2.808; O 3.684 -0.179 0.216; H 3.491 -0.628 1.069; H 3.082 -0.619 -0.417; O -1.125 0.962 3.592; H -0.141 1.044 3.624; H -1.304 0.000 3.666; O -3.971 -0.137 0.684; H -3.074 0.276 0.744; H -4.525 0.380 1.287; O -3.997 -0.134 -5.224; H -3.575 -0.393 -4.377; H -4.584 -0.875 -5.438; O 0.855 -3.632 -0.071; H 0.671 -2.974 0.640; H 1.584 -4.179 0.257; O 1.611 1.284 3.350; H 1.501 1.436 2.384; H 2.045 0.407 3.371; O -1.981 -3.779 -0.387; H -1.049 -4.013 -0.206; H -1.903 -2.864 -0.727; O 0.792 -1.073 -3.909; H 0.022 -1.653 -4.003; H 0.940 -1.015 -2.938; O 2.666 -1.252 2.601; H 1.784 -1.412 2.185; H 2.909 -2.082 3.038; O -3.502 -2.668 1.712; H -3.725 -1.794 1.307; H -2.984 -3.139 1.021; O -0.525 3.953 -3.878; H -0.962 3.085 -3.737; H -0.965 4.324 -4.657"}], "run_times": ["a search by a learned potential (OrbMol-v2, with a cheap continuum), with single points by B3LYP-D4 in C-PCM water in PySCF, 3 runs (3 to 13 atoms): 18 to 80 s each on 8 vCPUs (AMD EPYC).", "relaxation of the likeliest forms by B3LYP-D4 in C-PCM water, in PySCF, 2 runs (13 to 18 atoms): 206 to 537 s each on 8 vCPUs (AMD EPYC).", "a search by a learned potential (OrbMol-v2, with a cheap continuum), with single points and forces by B3LYP-D4 in C-PCM water in PySCF (13 atoms): 68 s on 8 vCPUs (Intel Xeon).", "relaxation of the likeliest forms by B3LYP-D4 in C-PCM water, in PySCF, 2 runs (3 to 8 atoms): 17 to 76 s each on 4 vCPUs (AMD EPYC).", "vibrations by B3LYP-D4 in C-PCM water, in PySCF, 2 runs (3 to 8 atoms): 5 to 92 s each on 4 vCPUs (AMD EPYC).", "def2-TZVPD single points in PySCF, in four functionals in SMD water, and in ωB97M-V also in C-PCM and a vacuum, 13 runs (3 to 15 atoms): 11 to 506 s each on 4 vCPUs (AMD EPYC).", "vibrations by B3LYP-D4 in C-PCM water, in PySCF, 2 runs (13 to 15 atoms): 135 to 263 s each on 16 vCPUs (Intel Xeon).", "a search of outer waters by a learned potential (OrbMol-v2, with a cheap continuum), 7 runs (44 to 51 atoms): 685 to 1,026 s each on 32 vCPUs (AMD EPYC).", "relaxation with outer waters by B3LYP-D4 in C-PCM water, in PySCF, 7 runs (44 to 51 atoms): 292 to 1,311 s each on 16 vCPUs (AMD EPYC, Intel Xeon).", "vibrations with outer waters by B3LYP-D4 in C-PCM water, in PySCF, 11 runs (44 to 51 atoms): 1,158 to 2,762 s each on 32 vCPUs (AMD EPYC, Intel Xeon).", "def2-TZVPD single points in PySCF, in three functionals in SMD water, 6 runs (44 to 49 atoms): 649 to 889 s each on 16 vCPUs (AMD EPYC, Intel Xeon).", "a search by a learned potential (OrbMol-v2, with a cheap continuum), with single points and forces by B3LYP-D4 in C-PCM water in PySCF (18 atoms): 352 s on 16 vCPUs (AMD EPYC).", "def2-TZVPD single points in PySCF, in three functionals in SMD water (51 atoms): 886 s on 32 vCPUs (AMD EPYC)."]}